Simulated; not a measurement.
{"formula": "Ti4V4Mo3", "space_group": "C2/m", "property": "relaxed structure and formation energy", "method": {"name": "r²SCAN", "program": "dft", "known_error": "On magnetic metals in our tests, it missed measured formation enthalpies by 0.08 eV per atom and volumes by 2% on average. Its competing phases and elements may have used any of our builds. Put on one zero, their energies agreed within 0.13 meV per atom in nine of ten, but about one magnetic run in fifty ended in another state."}, "notes": ["A learned potential took the relaxation's first steps, and DFT finished it. No distortion of lower symmetry was looked for, except any that an order of spins or orbitals brings, so the crystal may be unstable against one.", "The hull is built from a list of measured and predicted phases of these elements, in the same method. Most of those were relaxed by a learned potential and then loosely by DFT, which in a few left the potential's cell as it was.", "In our tests the cohesive energies of 22 transition metals missed by 0.4 eV per atom on average, and a compound carries its elements' errors in proportion.", "The states at the Fermi level are averaged over about 0.1 eV.", "A label such as Ti1 counts that element's sites, in the structure's order.", "The formation energy is relative to ω-Ti (lower in r²SCAN than its usual form), bcc V and bcc Mo.", "Our list of phases has no other structure of this formula, so none was compared.", "r²SCAN can give a metal moments that are too large, or that the real one lacks, and can choose the wrong order."], "structure": {"cell": {"a": 27.621, "b": 4.377, "c": 2.786, "beta": 92.19}, "sites": [["Ti", "4i", 0.0894, 0, 0.7323], ["Ti", "4i", 0.2746, 0, 0.2153], ["V", "4i", 0.1789, 0, 0.3874], ["V", "4i", 0.4559, 0, 0.685], ["Mo", "2a", 0, 0, 0], ["Mo", "4i", 0.3657, 0, 0.9132]], "relaxed_in": "r²SCAN", "before_relaxation": {"source": "a calculated one from the Alexandria database", "space_group": "C2/m", "cell": {"a": 27.858, "b": 4.347, "c": 2.781, "beta": 92.08}, "sites": [["Ti", "4i", 0.0897, 0, 0.7279], ["Ti", "4i", 0.2749, 0, 0.2215], ["V", "4i", 0.1786, 0, 0.3595], ["V", "4i", 0.4566, 0, 0.6882], ["Mo", "2a", 0, 0, 0], ["Mo", "4i", 0.3651, 0, 0.9329]]}}, "values": {"formation_energy_eV_per_atom": -0.037, "energy_above_hull_meV_per_atom": 44, "cohesive_energy_eV_per_atom": 4.98, "band_gap_eV": 0.0, "states_at_fermi_level_per_eV_per_atom": 1.07, "unenhanced_sommerfeld_coefficient_mJ_per_K2_per_mol_of_atoms": 2.51, "density_g_per_cm3": 6.74, "volume_Å3_per_atom": 15.3, "magnetic_order": "antiferromagnetic", "kind_of_order_is_decided_in_this_method": true, "net_moment_μB_per_formula_unit": 0.0, "dimensions_of_bonding": 3, "is_polar": false, "nearest_neighbours_Å": {"V–Mo": 2.6, "Ti–Mo": 2.61}, "neighbours": {"Ti1": "6 Mo (3 at 2.61 to 2.69 and 3 at 3.12 to 3.14 Å), 6 V (1 at 2.69, 2 at 2.76 and 3 at 3.02 Å) and 2 Ti at 2.79 Å", "Ti2": "2 Mo at 2.68 and 3.12 Å, 5 V (1 at 2.71, 2 at 2.75 and 2 at 3.07 Å) and 6 Ti (2 at 2.79, 2 at 2.82 and 2 at 3.05 Å)", "V1": "4 Mo (2 at 2.63 and 2 at 3.21 Å), 7 Ti at 2.69 to 3.07 Å and 2 V at 2.79 Å", "V2": "6 Mo (3 at 2.60 to 2.64 and 3 at 3.18 to 3.23 Å), 4 V (1 at 2.68, 2 at 2.79 and 1 at 2.95 Å) and 4 Ti (2 at 2.76 and 2 at 3.02 Å)", "Mo1": "4 Ti (2 at 2.61 and 2 at 3.14 Å), 8 V (4 at 2.64 and 4 at 3.18 Å) and 2 Mo at 2.79 Å", "Mo2": "6 V (3 at 2.60 to 2.63 and 3 at 3.21 to 3.23 Å), 6 Ti (1 at 2.68, 2 at 2.69 and 3 at 3.12 Å) and 2 Mo at 2.79 Å"}, "lowest_mixture_of_other_formulas": [{"formula": "V3Mo2", "space_group": "R-3m", "share_of_atoms": 0.606, "formation_energy_eV_per_atom": -0.121, "structure_is_by_analogy": true}, {"formula": "Ti", "share_of_atoms": 0.303}, {"formula": "Ti2Mo", "space_group": "C2/m", "share_of_atoms": 0.091, "formation_energy_eV_per_atom": -0.087, "structure_is_by_analogy": true}], "energy_above_that_mixture_meV_per_atom": 44}, "run_times": {"relaxation_and_ground_state": ["The learned potential PET-OMat, first guess at the structure, which DFT may not use (11 atoms): 9 s on 4 vCPUs (AMD EPYC).", "r²SCAN single point, 2 runs (11 atoms): 15 s (192 k-points, light settings) and 17 s (56 k-points, spin-polarised) on 4 vCPUs (AMD EPYC).", "r²SCAN single point, 26 runs (spin-polarised): from 9 s (11 atoms, 192 k-points, light settings) to 69 s (22 atoms, 120 k-points, light settings) on 16 vCPUs (AMD EPYC), summing to 12 min.", "r²SCAN relaxation, 3 runs (spin-polarised): from 35 s (11 atoms, 240 k-points, 6 steps) to 2.5 min (22 atoms, 120 k-points, 9 steps) on 16 vCPUs (AMD EPYC), summing to 3.6 min.", "r²SCAN single point, 4 runs (spin-polarised, light settings): from 28 s (22 atoms, 100 k-points) to 3.0 min (11 atoms, 192 k-points) on 16 vCPUs (AMD EPYC), summing to 6.9 min.", "r²SCAN single point with band energies (22 atoms, 324 k-points, bands at 218 k-points, spin-polarised): 2.6 min on 16 vCPUs (AMD EPYC).", "Together these used 6.8 vCPU-hours."]}}